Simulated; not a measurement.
{"formula": "Cs3Pu3SbS8", "space_group": "R-3m", "property": "relaxed structure and formation energy", "method": {"name": "r²SCAN+rVV10", "program": "dft", "known_error": "On compounds of Pa to Cm in our tests, with or without rVV10, it missed over 50 measured formation enthalpies by 0.07 to 0.08 eV per atom and 147 volumes by 2.2% on average."}, "notes": ["A learned potential took the relaxation's first steps, and DFT finished it. No distortion of lower symmetry was looked for, except any that an order of spins or orbitals brings, so the crystal may be unstable against one.", "The values with spin–orbit coupling rest on a further run, with no atom moved and the spins started along c. All the others leave it out. With Pa to Cm we haven't tested the coupling's effect on the formation energy against measurement, and it can differ much between functionals and between programs.", "The hull is built from a list of measured and predicted phases of these elements, in the same method. Most of those were relaxed by a learned potential and then loosely by DFT, which in a few left the potential's cell as it was.", "In our tests the cohesive energies of Th to Cm missed by up to 1 eV per atom.", "The density takes Pu's mass number as 244.", "The states at the Fermi level are averaged over about 0.1 eV.", "A label such as S1 counts that element's sites, in the structure's order.", "Our list of phases has no other structure of this formula, so none was compared.", "A partly filled 5f shell has several states in r²SCAN, and a calculation can end in one that is up to 0.1 eV per atom above the lowest, with another gap and another ranking of the magnetic orders.", "The moments on plutonium are the spins alone, without the orbital moment, which opposes the spin and is usually as large or larger. The real moments on plutonium, and their order, may be quite different, or they may vanish. With five 5f electrons plutonium's real moment is about 1 μB at most, and with six it is zero, so a larger spin here doesn't mean a larger real moment.", "Plutonium has no stable isotope, so this crystal is radioactive.", "r²SCAN+rVV10 can give a metal moments that are too large, or that the real one lacks, and can choose the wrong order."], "caution": "Some of these results are doubtful; see the notes after them.", "values": {"formation_energy_eV_per_atom": -1.639, "energy_above_hull_meV_per_atom": 23, "cohesive_energy_eV_per_atom": 4.36, "band_gap_eV": 0.0, "states_at_fermi_level_per_eV_per_atom": 0.62, "unenhanced_sommerfeld_coefficient_mJ_per_K2_per_mol_of_atoms": 1.45, "density_g_per_cm3": 5.37, "volume_Å3_per_atom": 31.13, "magnetic_order": "ferromagnetic", "kind_of_order_is_decided_in_this_method": false, "net_moment_μB_per_formula_unit": 14.0, "formation_energy_with_spin_orbit_eV_per_atom": -1.631, "band_gap_with_spin_orbit_eV": 0.0, "states_at_fermi_level_with_spin_orbit_per_eV_per_atom": 0.74, "dimensions_of_bonding": 3, "is_polar": false, "nearest_neighbours_Å": {"Pu–S": 2.76, "Sb–S": 2.76, "Cs–S": 3.48}, "neighbours": {"Cs": "6 S (2 at 3.48 and 4 at 3.51 Å)", "Pu": "6 S (4 at 2.76 and 2 at 2.78 Å) [PuS₆ octahedron, angles 84 to 96°]", "Sb": "6 S at 2.76 Å [SbS₆ octahedron, angles 85 to 95°]", "S1": "3 Pu at 2.78 Å and 3 Cs at 3.48 Å", "S2": "1 Sb at 2.76 Å, 2 Pu at 2.76 Å and 2 Cs at 3.51 Å"}, "lowest_mixture_of_other_formulas": [{"formula": "Pu2S3", "space_group": "Pnma", "share_of_atoms": 0.333, "formation_energy_eV_per_atom": -2.157, "structure_is_by_analogy": true}, {"formula": "CsPuS2", "space_group": "R-3m", "share_of_atoms": 0.267, "formation_energy_eV_per_atom": -1.953, "structure_is_by_analogy": true}, {"formula": "Cs3SbS4", "space_group": "Pnma", "share_of_atoms": 0.267, "formation_energy_eV_per_atom": -1.135, "structure_is_from": "the Materials Project"}, {"formula": "CsSbS2", "space_group": "P-1", "share_of_atoms": 0.133, "formation_energy_eV_per_atom": -0.896, "structure_is_by_analogy": true}], "energy_above_that_mixture_meV_per_atom": 23}, "structure": {"cell": {"a": 8.18, "c": 24.177}, "sites": [["Cs", "9d", 0.5, 0, 0.5], ["Pu", "9e", 0.5, 0, 0], ["Sb", "3a", 0, 0, 0], ["S", "6c", 0, 0, 0.2723], ["S", "18h", 0.1671, 0.8329, 0.6075]], "relaxed_in": "r²SCAN+rVV10", "before_relaxation": {"source": "a calculated one from the Alexandria database", "space_group": "R-3m", "cell": {"a": 8.213, "c": 24.326}, "sites": [["Cs", "9d", 0.5, 0, 0.5], ["Pu", "9e", 0.5, 0, 0], ["Sb", "3a", 0, 0, 0], ["S", "6c", 0, 0, 0.2743], ["S", "18h", 0.1656, 0.8344, 0.6083]]}}, "notes_on_the_results": {"notes": ["Through its 6 S, Pu shares edges with 4 Pu and 2 Sb. Through its 6 S, Sb shares edges with 6 Pu. That count leaves out Cs.", "The formation energy is relative to bcc Cs, distorted δ-Pu (not its usual form, antiferromagnetic in r²SCAN+rVV10, unlike the real metal), rhombohedral Sb and orthorhombic S₈.", "The CsSbS₂ in the mixture lies 4 meV per atom below a measured form, which is in space group P2_1/c (COD 1530125).", "The magnetic order is undecided, since the lowest states are too close to rank with confidence.", "Any gap is under 0.05 eV. Its Fermi level lies less than 0.1 eV below a gap of about 0.4 eV, with 1 hole between them for every 15 atoms. r²SCAN puts the filled 5f levels of plutonium too high and the empty ones too low, which can close a gap, and then makes its magnetic order unreliable."]}, "run_times": {"relaxation_and_ground_state": ["The learned potential PET-OMat, first guess at the structure, which DFT may not use (15 atoms): 7 s on 4 vCPUs (Intel Xeon).", "r²SCAN+rVV10 single point (15 atoms, 25 k-points, spin-polarised): 93 s on 4 vCPUs (Intel Xeon).", "r²SCAN+rVV10 single point, 10 runs (spin-polarised): from 23 s (15 atoms, 98 k-points, light settings) to 7.3 min (60 atoms, 64 k-points, light settings) on 16 vCPUs (Intel Xeon), summing to 20 min.", "r²SCAN+rVV10 relaxation (15 atoms, 108 k-points, spin-polarised, 5 steps): 3.5 min on 16 vCPUs (Intel Xeon).", "r²SCAN+rVV10 single point with band energies, 2 runs (15 atoms, 200 k-points, spin-polarised): 72 s (bands at 24 k-points) and 1.9 min (bands at 65 k-points) on 16 vCPUs (Intel Xeon).", "r²SCAN+rVV10 single point with density of states (15 atoms, 50 k-points, 400-point k-mesh for the density of states, spin-polarised): 58 s on 16 vCPUs (Intel Xeon).", "r²SCAN+rVV10+SOC single point with density of states (15 atoms, 50 k-points, 400-point k-mesh for the density of states): 7.9 min on 16 vCPUs (Intel Xeon).", "Together these used 9.6 vCPU-hours."]}}